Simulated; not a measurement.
{"formula": "ZnZrN2", "space_group": "P3m1", "property": "point defect", "of": {"defect": "Co on Zr's site"}, "method": {"name": "HSE06 supercell at one k-point, with the atoms held where r²SCAN left them after a search in PBEsol, and corrected for its size", "program": "VASP 6.6.1, with our DFT code for the band gap and the permittivities, and pydefect 0.10.1 for the correction", "known_error": "Twelve levels of V to Ni in five semiconductors, none an oxide or halide, lay 0.2 eV too near the valence band on average and up to 0.75."}, "notes": ["Charges from +3 to −3 were calculated, in a supercell of 72 atoms whose images lie 9.8 Å apart. There, at one mean-value k-point, away from Γ, VASP relaxed 39 defect structures with PBEsol, and then, with r²SCAN, the best at each charge that the defect held. A relaxation stops, often at its first step in the second functional, once it is predicted to gain under 4 meV more in the first or 8 meV in the second, and that gain is counted. One that runs out of steps may have up to 50 meV left. The size correction (after Kumagai and Oba) uses a static permittivity of 14 to 48 by axis.", "Where Co has a partly filled d or f shell, its levels are less sure, since its structures and spins come from semilocal functionals, and a hybrid too can misplace such a shell.", "Only the nearest neighbours are listed, so longer bonds may be left out.", "The remaining notes are on the crystal's structure and ground state.", "The gap in r²SCAN is typically 20 to 30% too narrow, by our tests."], "caution": "Some of these results are doubtful; see the notes after them.", "values": {"host_band_gap_eV": 3.21, "stable_charges": [3, -1, -2], "transition_levels": [{"charges": "+3/-1", "above_valence_band_eV": 0.39, "below_conduction_band_eV": 2.82}, {"charges": "-1/-2", "above_valence_band_eV": 0.91, "below_conduction_band_eV": 2.29}]}, "structure": {"cell": {"a": 3.279, "c": 5.274}, "sites": [["Zn", "1a", 0, 0, 0], ["Zr", "1b", "1/3", "2/3", 0.4479], ["N", "1a", 0, 0, 0.6332], ["N", "1c", "2/3", "1/3", 0.1898]], "relaxed_in": "r²SCAN", "starting_structure": "a calculated one from the Materials Project"}, "ground_state": {"method": "r²SCAN", "program": "our DFT code", "energy_above_hull_meV_per_atom": 0, "magnetic_order": "none"}, "notes_on_the_results": {"notes": ["VASP then ran HSE06 on eight of the defect's structures and on the perfect cell, with the atoms held. Those are the states that were stable in r²SCAN or might become so, with any other spin that lay lowest in PBEsol but that neither of the two could hold, and the hybrid hasn't tested any other charge. The valence-band top is the perfect cell's highest level, moved by r²SCAN's step from its k-point to the true top, and the gap of 3.2 eV is HSE06's by our DFT code.", "As the Fermi level rises through the gap, the defect's charge goes from +3 to −1, then −2. (+3/−1) lies 0.39 eV above the valence-band top and 2.82 eV below the conduction-band bottom. It takes more than one electron at once (negative U), and there the charge +2 lies 1.20 eV higher, +1 lies 0.56 eV higher and 0 lies 0.22 eV higher. (−1/−2) lies 0.91 eV above the valence-band top and 2.29 eV below the conduction-band bottom.", "Counting from the valence-band top, the study from r²SCAN's energies, in the same gap, has (+3/+2) at 0.22 eV; (+2/+1) at 0.27 eV; (+1/0) at 0.53 eV; (0/−1) at 0.73 eV; (−1/−2) at 1.31 eV; (−2/−3) at 2.80 eV.", "At a charge of −1, with four unpaired electrons and 78% of the atoms' spin on one Co, it has 3 N at 1.88 to 1.98 Å, where Zr had 6 N at 2.13 to 2.33 Å (of which 3 N are now 2.63 to 2.72 Å away), and lies 0.4 Å off the site. At a charge of −2, with three unpaired electrons and 91% of the atoms' spin on one Co, it has 3 N at 2.03 Å, where Zr had 6 N at 2.13 to 2.33 Å (of which 3 N are now 2.67 Å away), and lies 0.4 Å off the site. At a charge of +3, it has 6 N at 1.87 to 2.26 Å, where Zr had 6 N at 2.13 to 2.33 Å, and lies 0.3 Å off the site, and 2 N atoms have moved 1.1 Å off their sites, and two N have formed a bond of 1.22 Å.", "At a charge of +3, HSE06 leaves a force of 1.3 eV/Å, net of any in the perfect cell, on an atom, so that state might gain up to some tenths of an eV by relaxing.", "In r²SCAN another spin lay about as low at a charge of +1, 0 and −1. The hybrid may not have been run with that spin, so such a charge may be more stable than it seems here.", "HSE06 often makes so wide a gap too narrow, by a few tenths of an eV or, in the widest, by over 2 eV, so levels may lie further from one edge or both than is given, and one just inside the true gap may be missed."]}, "run_times": {"this_property": ["Our DFT code, r²SCAN single point (4 atoms, 240 k-points): 5 s on 4 vCPUs (AMD EPYC).", "Our DFT code, HSE06 single point with band energies, 2 runs (4 atoms, 240 k-points): 15 s (bands at 1 k-point) and 16 s (bands at 2 k-points) on 16 vCPUs (AMD EPYC).", "Our DFT code, r²SCAN single point with band energies (4 atoms, 450 k-points, bands at 4 k-points): 5 s on 4 vCPUs (AMD EPYC).", "Our DFT code, r²SCAN DFPT Γ-point phonons, permittivity and Born charges with their ground state (4 atoms, 240 k-points, further k-points of its own for the field's response): 20 s on 4 vCPUs (AMD EPYC).", "pydefect, finite-size charge corrections, 52 runs: 2 to 4 s each on 4 vCPUs, summing to 2.2 min.", "Its runs, timed or not, include those on the perfect crystal, and the semilocal search for the defect's structures."]}}